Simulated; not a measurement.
{"formula": "V3O4F2", "space_group": "Pmn2_1", "property": "orbital make-up of the electronic states", "method": {"name": "r²SCAN+U (U = 1 eV on V), with Löwdin's projections of the states", "program": "our DFT code", "known_error": "In our tests on eleven compounds of Cr to Ni, VASP's U, which acts on other orbitals than our DFT code's, gave the d states 1 to 9 points more of the valence edge, in one made the lowest empty state another band's, and moved the d states' centre up by up to 0.4 eV and the anion's p down by up to 0.6 in the five where those were compared, while another choice of orbitals often changes a share by 10 to 60% of itself."}, "notes": ["Our DFT code projects the states on free atoms' orbitals, made orthogonal by Löwdin's method, and our own script averages over energy, so counts and shares are approximate.", "A shell's centre is the mean energy of the middle 80% of its filled states, over all its element's atoms, and its marks are the means around their 10% and 90% points. Its count includes its share of the bonds, so a formally empty shell has one too.", "What a shell has below the lowest energy that is counted, as in the 2s bands of N, O and F, is left out, so its count can be short.", "Energies are from the valence-band top, and states are counted down to −12 eV. A shell may have gaps between its marks, so its centre is a mean and needn't be a level. Weight in a distant band can pull a mark far out, and the centre too.", "The U lowers the filled states of the shell that it acts on and raises the empty ones, so these figures depend on its size.", "The shares of the highest filled and the lowest empty state are means over any states that are degenerate with them. Those within 0.3 eV can differ, since a flatter band nearby can outweigh that state.", "The rest of the states lies in shells that aren't named, such as most elements' outer s, or in no orbital, as between the atoms. Most metals' empty p shells aren't projected on, so their neighbours' counts and shares take in part of that weight.", "The remaining notes are on the crystal's structure and ground state.", "In our tests on oxides, the gap in r²SCAN with a U missed measured ones by 0.5 eV on average, and was about as often too wide as too narrow.", "r²SCAN+U can choose the wrong magnetic order, or give one to a crystal that really has none."], "caution": "The crystal's structure or ground state is in some doubt; see the notes after the results.", "structure": {"cell": {"a": 3.017, "b": 4.606, "c": 13.656}, "sites": [["V", "2a", 0, 0.1911, 0], ["V", "2a", 0, 0.2548, 0.3271], ["V", "2a", 0, 0.3034, 0.6513], ["O", "2a", 0, 0.5235, 0.0913], ["O", "2a", 0, 0.5521, 0.7566], ["O", "2a", 0, 0.9292, 0.8926], ["O", "2a", 0, 0.9911, 0.5653], ["F", "2a", 0, 0.5828, 0.4273], ["F", "2a", 0, 0.9253, 0.2254]], "relaxed_in": "r²SCAN+U (U = 1 eV on V)", "starting_structure": "a calculated one from the Materials Project"}, "values": {"filled_shells": {"V 3d": {"electrons_per_atom": 3.0, "centre_eV": -3.26, "lower_mark_eV": -7.0, "upper_mark_eV": -0.6}, "O 2p": {"electrons_per_atom": 4.9, "centre_eV": -4.6, "lower_mark_eV": -6.6, "upper_mark_eV": -2.9}, "F 2p": {"electrons_per_atom": 5.6, "centre_eV": -6.69, "lower_mark_eV": -7.8, "upper_mark_eV": -4.6}}, "shares_within_0.3_eV_of_the_valence_band_top_percent": {"V 3d": 73, "O 2p": 23, "F 2p": 2, "the rest": 2}, "shares_within_0.3_eV_of_the_conduction_band_bottom_percent": {"V 3d": 83, "O 2p": 14, "F 2p": 1, "the rest": 2}, "shares_of_the_highest_filled_state_percent": {"V 3d": 69, "O 2p": 26, "F 2p": 3, "the rest": 2}, "shares_of_the_lowest_empty_state_percent": {"V 3d": 85, "O 2p": 12, "F 2p": 1, "the rest": 2}, "other_spins_edge_below_the_valence_band_top_eV": 2.36, "other_spins_edge_above_the_conduction_band_bottom_eV": 1.26, "top_and_bottom_have_opposite_spins": false}, "ground_state": {"method": "r²SCAN+U", "program": "our DFT code", "energy_above_hull_meV_per_atom": 16, "magnetic_order": "ferromagnetic"}, "notes_on_the_results": {"notes": ["The remaining notes are on the crystal's structure and ground state.", "Another structure of this formula, one from the Materials Project in space group Pmn2_1 too but with its atoms arranged differently, lies 15 meV per atom below the crystal.", "The electrons with a U may settle in several states, and this is the lowest that a search found in this cell."]}, "run_times": {"this_property": ["Our DFT code, r²SCAN+U single point with density of states (18 atoms, 210 k-points, 864-point k-mesh for the density of states, spin-polarised): 1.8 min on 16 vCPUs (AMD EPYC)."]}}